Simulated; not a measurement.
{"formula": "Sr3V2O8", "space_group": "R-3m", "property": "thermal expansion", "method": {"name": "harmonic phonons by finite displacements in r²SCAN", "program": "Our DFT code for the forces and phonopy 4.13 for the interpolation, with our own scripts for the force constants and sums", "known_error": "In our tests of r²SCAN, 11 of 136 crystals with a measured structure had an imaginary mode, and in 7 crystals whose lowest mode was at 20i to 73i cm⁻¹, VASP's lay within 9 cm⁻¹ of it."}, "notes": ["The remaining notes are on the crystal's structure and ground state.", "In our tests on thirteen oxides of pentavalent V, the gap in r²SCAN was from 13% narrower than the measured one to 30% wider, and more often wider."], "caution": "Some of these results are doubtful; see the notes after them.", "values": {"mean_linear_expansion_at_300_K_1e-6_per_K": null}, "structure": {"cell": {"a": 5.609, "c": 20.119}, "sites": [["Sr", "3a", 0, 0, 0], ["Sr", "6c", 0, 0, 0.202], ["V", "6c", 0, 0, 0.4061], ["O", "6c", 0, 0, 0.3219], ["O", "18h", 0.1659, 0.8341, 0.5652]], "relaxed_in": "r²SCAN", "starting_structure": "a calculated one from the Open Quantum Materials Database"}, "ground_state": {"method": "r²SCAN", "program": "our DFT code", "energy_above_hull_meV_per_atom": 0, "magnetic_order": "none"}, "notes_on_the_results": {"notes": ["No expansion was calculated, since the quasi-harmonic approximation needs every phonon to be real.", "There are imaginary modes at 4 of the 4 wavevectors that were calculated. The lowest calculated mode is 67i cm⁻¹ at Γ. It has 100% of its kinetic energy on O, and moves the atoms mostly perpendicular to c. O moves furthest. So the crystal would distort at 0 K, unless zero-point motion prevents it. Heat can make such a structure stable, which harmonic phonons can't show.", "The remaining notes are on the crystal's structure and ground state.", "The crystal's relaxation began in space group C2 with 13 atoms in the primitive cell, and ended within 0.03 Å of the higher symmetry of space group R-3m."]}, "run_times": {"this_property": ["Our DFT code, r²SCAN single point, 13 runs (13 atoms, 4×4×4 k-mesh): 10 to 19 s each on 4 vCPUs (AMD EPYC), summing to 3.5 min.", "Our DFT code, r²SCAN single point, 32 runs (26 atoms, 32 k-points): 11 to 24 s each on 16 vCPUs (AMD EPYC), summing to 7.7 min.", "Our DFT code, r²SCAN DFPT permittivity and Born charges with their ground state (13 atoms, 48 k-points, further k-points of its own for the field's response): 13 s on 16 vCPUs (AMD EPYC).", "phonopy, phonon spectrum and thermal properties from given force constants (13 atoms): 6 s on 4 vCPUs (AMD EPYC).", "phonopy, phonon density of states from given force constants (13 atoms): 4 s on 4 vCPUs (AMD EPYC).", "Together these used 2.4 vCPU-hours."]}}